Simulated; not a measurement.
{"formula": "Rb2MnIr3O12", "space_group": "R-3m", "property": "Bader charges", "method": {"name": "r²SCAN, with Bader's analysis of the density", "program": "our DFT code", "known_error": "In our tests on over 100 crystals, our DFT code's and VASP's mean charges of an element differed by 0.01 e in the median, and by about 0.3 e at most, in perchlorates, where our DFT code's match a calculation with all the electrons."}, "notes": ["A Bader charge is not an oxidation state: in a salt it's usually smaller, and in an alloy it also counts how the atoms share the space.", "Our own script averages the atoms' charges, and gives any maximum of the density on a bond between two like atoms of a non-metal or metalloid to those atoms.", "Electrons between the atoms, as in an electride, count as an atom's unless the density has a maximum there.", "The values leave out spin–orbit coupling.", "The remaining notes are on the crystal's structure and ground state.", "Without a U, r²SCAN can turn an insulating oxide or halide with moments into a metal.", "The magnetic orders were compared without spin–orbit coupling, which is strong on Ir, and can change which is lowest.", "r²SCAN can give a metal moments that are too large, or that the real one lacks, and can choose the wrong order."], "structure": {"cell": {"a": 7.104, "c": 17.117}, "sites": [["Rb", "6c", 0, 0, 0.37], ["Mn", "3a", 0, 0, 0], ["Ir", "9d", 0.5, 0, 0.5], ["O", "18h", 0.1246, 0.8754, 0.9386], ["O", "18h", 0.1304, 0.8696, 0.1935]], "relaxed_in": "r²SCAN", "starting_structure": "a calculated one from the Alexandria database"}, "values": {"mean_charges_e": {"Rb": 0.91, "Mn": 2.03, "Ir": 2.31, "O": -0.9}, "mean_basin_volumes_Å3": {"Rb": 27.2, "Mn": 6.5, "Ir": 10.5, "O": 13.1}}, "ground_state": {"method": "r²SCAN", "program": "our DFT code", "energy_above_hull_meV_per_atom": 33, "magnetic_order": "ferrimagnetic"}, "run_times": {"this_property": ["Our DFT code, r²SCAN single point with Bader charges (18 atoms, 7×7×7 k-mesh, spin-polarised): 47 s on 16 vCPUs (Intel Xeon)."]}}